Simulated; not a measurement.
{"formula": "K3Pb2Cl8", "space_group": "P-1", "property": "infrared spectrum", "method": {"name": "r²SCAN+rVV10, from the harmonic vibrations at Γ and the Born charges, with those charges from Berry phases, and with the electronic permittivity in HSE06", "program": "dft", "known_error": "In our tests of r²SCAN on 200 measured infrared and Raman lines of 41 crystals, half of the frequencies were within 1.6% and nine in ten within 7%, soft ones worst, but no intensity was compared with a measurement; none of those tests was on a magnet."}, "notes": ["In our tests HSE06's electronic permittivity was 5% below the measured one in MnO, and 7 to 25% below PBEsol+U's in four oxides.", "By symmetry, the optical modes are 12Ag, seen in Raman spectra alone; and 24Au, seen in infrared spectra alone.", "Only a few kinds of bond are examined in naming a mode's motion, so it may also stretch others.", "The lines are at their harmonic, transverse frequencies. Stability away from Γ wasn't calculated. Intensities are areas, averaged over directions and for a mole of the formula as it's written. A relative one has the largest as 100, and is null where symmetry forbids the line. Only the main shares of the kinetic energy are given.", "The values leave out spin–orbit coupling.", "The remaining notes are on the crystal's structure and ground state.", "r²SCAN+rVV10 can choose the wrong magnetic order, or give one to a crystal that really has none."], "caution": "Some of these results are doubtful; see the notes after them.", "values": {"infrared_active_lines": 24, "strongest_line_cm-1": 79, "its_intensity_km_per_mol": 431, "total_intensity_km_per_mol": 1663, "highest_polar_longitudinal_frequency_cm-1": 220, "lines": [{"frequency_cm-1": 18, "symmetry": "Au", "relative_intensity": 0, "raman_active": false, "kinetic_energy": "Pb 54%, Cl 31%, K 15%"}, {"frequency_cm-1": 30, "symmetry": "Au", "relative_intensity": 0, "raman_active": false, "kinetic_energy": "K 39%, Cl 36%, Pb 26%"}, {"frequency_cm-1": 38, "symmetry": "Au", "relative_intensity": 0, "raman_active": false, "kinetic_energy": "Pb 61%, Cl 29%"}, {"frequency_cm-1": 46, "symmetry": "Au", "relative_intensity": 1, "raman_active": false, "kinetic_energy": "K 57%, Cl 35%"}, {"frequency_cm-1": 51, "symmetry": "Au", "relative_intensity": 5, "raman_active": false, "kinetic_energy": "Pb 40%, Cl 35%, K 25%"}, {"frequency_cm-1": 58, "symmetry": "Au", "relative_intensity": 1, "raman_active": false, "kinetic_energy": "Pb 44%, Cl 35%, K 22%"}, {"frequency_cm-1": 70, "symmetry": "Au", "relative_intensity": 4, "raman_active": false, "kinetic_energy": "Cl 38%, K 35%, Pb 28%"}, {"frequency_cm-1": 73, "symmetry": "Au", "relative_intensity": 13, "raman_active": false, "kinetic_energy": "K 44%, Cl 33%, Pb 23%"}, {"frequency_cm-1": 79, "symmetry": "Au", "relative_intensity": 100, "raman_active": false, "kinetic_energy": "Cl 72%, Pb 17%", "motion": "stretches Pb–Cl"}, {"frequency_cm-1": 84, "symmetry": "Au", "relative_intensity": 3, "raman_active": false, "kinetic_energy": "Cl 49%, K 33%, Pb 18%"}, {"frequency_cm-1": 89, "symmetry": "Ag", "relative_intensity": null, "raman_active": true, "kinetic_energy": "Cl 100%"}, {"frequency_cm-1": 95, "symmetry": "Au", "relative_intensity": 2, "raman_active": false, "kinetic_energy": "Cl 75%", "motion": "stretches Pb–Cl"}, {"frequency_cm-1": 110, "symmetry": "Ag", "relative_intensity": null, "raman_active": true, "kinetic_energy": "Cl 100%"}, {"frequency_cm-1": 112, "symmetry": "Au", "relative_intensity": 8, "raman_active": false, "kinetic_energy": "K 67%, Cl 29%"}, {"frequency_cm-1": 116, "symmetry": "Ag", "relative_intensity": null, "raman_active": true, "kinetic_energy": "Cl 100%"}, {"frequency_cm-1": 119, "symmetry": "Au", "relative_intensity": 0, "raman_active": false, "kinetic_energy": "K 69%, Cl 28%"}, {"frequency_cm-1": 123, "symmetry": "Au", "relative_intensity": 31, "raman_active": false, "kinetic_energy": "Cl 48%, K 46%"}, {"frequency_cm-1": 129, "symmetry": "Au", "relative_intensity": 4, "raman_active": false, "kinetic_energy": "Cl 55%, K 44%"}, {"frequency_cm-1": 132, "symmetry": "Ag", "relative_intensity": null, "raman_active": true, "kinetic_energy": "Cl 100%", "motion": "stretches Pb–Cl"}, {"frequency_cm-1": 134, "symmetry": "Ag", "relative_intensity": null, "raman_active": true, "kinetic_energy": "Cl 100%"}, {"frequency_cm-1": 134, "symmetry": "Ag", "relative_intensity": null, "raman_active": true, "kinetic_energy": "Cl 100%"}, {"frequency_cm-1": 149, "symmetry": "Au", "relative_intensity": 34, "raman_active": false, "kinetic_energy": "Cl 51%, K 36%"}, {"frequency_cm-1": 153, "symmetry": "Ag", "relative_intensity": null, "raman_active": true, "kinetic_energy": "Cl 100%", "motion": "stretches Pb–Cl"}, {"frequency_cm-1": 154, "symmetry": "Au", "relative_intensity": 53, "raman_active": false, "kinetic_energy": "K 56%, Cl 42%"}, {"frequency_cm-1": 157, "symmetry": "Au", "relative_intensity": 5, "raman_active": false, "kinetic_energy": "K 51%, Cl 47%"}, {"frequency_cm-1": 159, "symmetry": "Ag", "relative_intensity": null, "raman_active": true, "kinetic_energy": "Cl 100%"}, {"frequency_cm-1": 161, "symmetry": "Au", "relative_intensity": 28, "raman_active": false, "kinetic_energy": "Cl 54%, K 45%"}, {"frequency_cm-1": 166, "symmetry": "Ag", "relative_intensity": null, "raman_active": true, "kinetic_energy": "Cl 100%", "motion": "stretches Pb–Cl"}, {"frequency_cm-1": 171, "symmetry": "Au", "relative_intensity": 14, "raman_active": false, "kinetic_energy": "Cl 65%, Pb 28%", "motion": "stretches Pb–Cl"}, {"frequency_cm-1": 179, "symmetry": "Ag", "relative_intensity": null, "raman_active": true, "kinetic_energy": "Cl 100%", "motion": "stretches Pb–Cl"}, {"frequency_cm-1": 179, "symmetry": "Au", "relative_intensity": 9, "raman_active": false, "kinetic_energy": "K 52%, Cl 44%"}, {"frequency_cm-1": 180, "symmetry": "Au", "relative_intensity": 35, "raman_active": false, "kinetic_energy": "K 48%, Cl 45%"}, {"frequency_cm-1": 183, "symmetry": "Au", "relative_intensity": 11, "raman_active": false, "kinetic_energy": "Cl 59%, Pb 24%, K 17%", "motion": "stretches Pb–Cl"}, {"frequency_cm-1": 189, "symmetry": "Au", "relative_intensity": 23, "raman_active": false, "kinetic_energy": "Cl 62%, Pb 25%", "motion": "stretches Pb–Cl"}, {"frequency_cm-1": 191, "symmetry": "Ag", "relative_intensity": null, "raman_active": true, "kinetic_energy": "Cl 100%", "motion": "stretches Pb–Cl"}, {"frequency_cm-1": 209, "symmetry": "Ag", "relative_intensity": null, "raman_active": true, "kinetic_energy": "Cl 100%", "motion": "stretches Pb–Cl"}]}, "structure": {"cell": {"a": 8.508, "b": 8.82, "c": 8.733, "alpha": 60.51, "beta": 60.46, "gamma": 62.06}, "sites": [["K", "1a", 0, 0, 0], ["K", "1d", 0.5, 0, 0], ["K", "1g", 0, 0.5, 0.5], ["Pb", "1c", 0, 0.5, 0], ["Pb", "1e", 0.5, 0.5, 0], ["Cl", "2i", 0.2159, 0.2877, 0.785], ["Cl", "2i", 0.231, 0.2845, 0.2174], ["Cl", "2i", 0.2358, 0.7115, 0.7896], ["Cl", "2i", 0.2689, 0.7325, 0.2156]], "relaxed_in": "r²SCAN+rVV10", "starting_structure": "a calculated one from the Materials Project"}, "ground_state": {"method": "r²SCAN+rVV10", "program": "dft", "energy_above_hull_meV_per_atom": 107, "magnetic_order": "antiferromagnetic", "kind_of_order_is_decided_in_this_method": false}, "notes_on_the_results": {"notes": ["The Born charges, as means over directions and each element's atoms, are 1.11 for K, 2.96 for Pb and −1.15 for Cl. A line's dipole needn't follow from the mean Born charges, since their principal values run from 0.59 to 1.62 for K, from 1.30 to 4.46 for Pb and from −2.11 to −0.54 for Cl.", "The lowest vibration at Γ, at 18 cm⁻¹, is too near zero to tell whether the crystal would distort.", "The remaining notes are on the crystal's structure and ground state.", "The magnetic order is undecided, since the lowest states are too close to rank with confidence. The spins lie 8.5 Å or more apart and hardly couple, so they would be paramagnetic at all but the lowest temperatures.", "The gap depends on the order: in r²SCAN+rVV10 and on the same k-points, another state, with a net moment of 1.0 μB per formula unit, has a gap that is 0.14 eV narrower.", "In r²SCAN+rVV10, a gap as narrow as this crystal's is often half the real one, or less.", "By the formula's charges, its Pb has a partly filled s shell, so in the real crystal those ions may split into two valences, and have no moments. In our tests the lowest forms of BaBiO₃, SrBiO₃ and BiO₂ had two Bi sites and no moments."]}, "run_times": {"this_property": ["r²SCAN+rVV10 finite-difference Γ-point phonons with their ground state, 2 runs (26 atoms, spin-polarised): 7.5 h (48 k-points) and 11 h (168 k-points) on 16 vCPUs (AMD EPYC).", "r²SCAN+rVV10 single point with Berry-phase polarisation, 40 runs (26 atoms, 75 k-points, spin-polarised): 34 s to 3.0 min each on 16 vCPUs, summing to 60 min.", "HSE06 single point (26 atoms, 8 k-points, spin-polarised): 82 s on 16 vCPUs (AMD EPYC).", "HSE06 DFPT permittivity and Born charges with their ground state (26 atoms, 8 k-points, spin-polarised): 94 min on 32 vCPUs (AMD EPYC).", "Together these used 367 vCPU-hours."]}}